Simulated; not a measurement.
{"formula": "Rb2AgVS4", "space_group": "Fddd", "property": "relaxed structure and ground state", "method": {"name": "MS2", "program": "VASP 6.6.1", "in_general": "The crystal is relaxed with density functional theory in VASP, a plane-wave PAW code, using MS2, a meta-GGA functional, with spin. DFT starts from a learned potential's guess (PET-MAD or PET-OMat) where that lies near the starting structure, and from the starting structure too where the guess goes far. A few collinear magnetic orders are tried wherever a moment survives, and the relaxation keeps the starting symmetry unless such an order lowers it. All this is at 0 K, for perfectly ordered crystals, without zero-point energy, spin–orbit coupling, a Hubbard U or long-range dispersion forces. VASP gives the energies, forces and stresses, and our own optimiser moves the atoms and the cell, with the stress corrected for the finite cutoff. In our tests, runs on one structure settled in states up to 0.17 eV per atom apart, and volumes were up to 8% too small."}, "structure": {"origin_choice": 2, "cell": {"a": 5.774, "b": 13.501, "c": 23.307}, "sites": [["Rb", "16g", 0.125, 0.125, 0.4448], ["Ag", "8a", 0.125, 0.125, 0.125], ["V", "8b", 0.125, 0.125, 0.625], ["S", "32h", 0.0793, 0.2784, 0.93]], "relaxed_in": "MS2", "starting_structure": "a measured one from the Crystallography Open Database", "before_relaxation": {"space_group": "Fddd", "origin_choice": 2, "cell": {"a": 5.82, "b": 13.359, "c": 23.184}, "sites": [["Rb", "16g", 0.125, 0.125, 0.4451], ["Ag", "8a", 0.125, 0.125, 0.125], ["V", "8b", 0.125, 0.125, 0.625], ["S", "32h", 0.0785, 0.2775, 0.9302]]}}, "values": {"volume_Å3_per_atom": 28.39, "density_g_per_cm3": 3.35, "formation_energy_eV_per_atom": -1.017, "band_gap_eV": 1.66, "least_direct_gap_eV": 1.74, "magnetic_order": "none"}, "measured": ["Measured at an unlisted temperature: a = 5.820 Å, b = 13.359 Å and c = 23.184 Å (Bensch and Dürichen, Chemische Berichte, 1996; COD 1509519). The relaxed volume is 0.8% larger. In the measured cell, the relaxed fractional coordinates put every atom within 0.02 Å of its measured place."], "notes_on_the_results": {"notes": ["Relaxed Rb₂AgVS₄: space group Fddd, 16 atoms in the primitive cell, 28.39 Å³ per atom, 3.35 g/cm³", "Neighbours: Rb has 8 S at 3.36 to 3.79 Å. Ag has 4 S at 2.50 Å and 2 V at 2.89 Å [AgS₄ tetrahedron, angles 94 to 118°]. V has 4 S at 2.18 Å and 2 Ag at 2.89 Å [VS₄ tetrahedron, angles 106 to 114°]. S has 1 V at 2.18 Å, 1 Ag at 2.50 Å (V–S–Ag 76°) and 4 Rb at 3.36 to 3.79 Å.", "Formation energy: −1.017 eV per atom, from bcc Rb (space group Im-3m), fcc Ag (space group Fm-3m), bcc V (space group Im-3m) and orthorhombic S₈ (space group Fddd).", "Magnetism: no moments survive from a start with parallel spins.", "Band gap (MS2): 1.66 eV, indirect, from a point near k = (0.5, 0, 0) to Γ. The least direct gap is 1.74 eV, at a point near k = (0.48, 0, 0). Here k is in the reciprocal axes of the conventional cell."]}, "run_times": {"this_calculation": ["VASP, MS2 single point (16 atoms, 15 k-points, spin-polarised, light settings): 15 min on 4 vCPUs (AMD EPYC).", "VASP, MS2 single point (16 atoms, 48 k-points): 7.1 min on 16 vCPUs (AMD EPYC).", "The learned potential PET-OMat, finite-difference Hessian to precondition DFT's relaxation (16 atoms): 10 s on 4 vCPUs (AMD EPYC).", "VASP, MS2 relaxation (16 atoms, 15 k-points, 3 steps): 13 min on 16 vCPUs (AMD EPYC).", "VASP, MS2 single point with band energies (16 atoms, 20 k-points, bands at 78 k-points): 21 min on 16 vCPUs (AMD EPYC).", "Together these used 12 vCPU-hours."]}}